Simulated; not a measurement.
{"formula": "K2NpF6", "space_group": "Immm", "property": "magnetic ordering temperature, exchange couplings and magnons", "method": {"name": "r²SCAN+U (U = 1 eV on Np) fit to collinear orders' energies, with a classical Monte Carlo", "program": "The DFT code and UppASD 6.0.2", "known_error": "Our tests had too few crystals with such spins to give its error."}, "notes": ["These values belong to the calculated collinear order, which may well not be the real one, and another order would have others.", "The couplings are from the energies of collinear orders, with the relaxed crystal held. 16 runs were made, in cells of up to 36 atoms. The k-meshes have 18 to 36 points.", "The Curie–Weiss temperature is much rougher than an ordering temperature, and can have the wrong sign where couplings compete.", "With the same couplings, quantum spins S would have mean-field and Curie–Weiss temperatures (S + 1)/S times as large as these classical ones.", "With a U the couplings and magnons may still be too strong. Classical spins order too low, which can hide that in the temperature.", "The remaining notes are on the crystal's structure and ground state.", "The ground state's moments on neptunium are the spins alone, without the orbital moments that spin–orbit coupling brings. The real moments on neptunium, and their order, may be quite different, or they may vanish.", "r²SCAN+U can choose the wrong magnetic order, or give one to a crystal that really has none."], "caution": "Some of these results are doubtful; see the notes after them.", "values": {"curie_temperature_K": null}, "structure": {"cell": {"a": 4.073, "b": 6.089, "c": 12.3}, "sites": [["K", "4i", 0, 0, 0.332], ["Np", "2a", 0, 0, 0], ["F", "4h", 0, 0.2979, 0.5], ["F", "8l", 0, 0.2232, 0.1409]], "relaxed_in": "r²SCAN+U (U = 1 eV on Np)", "starting_structure": "a calculated one, made by putting other elements into a structure from the Materials Project or the Crystallography Open Database and relaxing it with the learned potential PET-OMat"}, "ground_state": {"method": "r²SCAN+U", "program": "dft", "energy_above_hull_meV_per_atom": 0, "magnetic_order": "ferromagnetic", "kind_of_order_is_decided_in_this_method": false}, "notes_on_the_results": {"notes": ["Because of the f moments of Np, none of the figures below is given as a value.", "They are fitted to E = −Σ J e·e over pairs of unit vectors, so a positive J favours parallel spins. There are 5 couplings, out to 8.1 Å, which take in those of longer bonds. The fit misses the energies by 0.00 meV per spin, where those energies span 0.74 meV per spin. The spins are Np 3.0 μB, by the orders' net moments. Spin–orbit coupling is left out, and the functional describes the f moments of Np badly, so what follows may be far from the truth.", "The chief couplings in meV, each with the first atom's number of such neighbours: Np–Np +0.36 (2 at 4.07 Å), 0.00 (2 at 6.09 Å), 0.00 (8 at 7.16 Å), 0.00 (4 at 7.33 Å), 0.00 (2 at 8.15 Å).", "All of one atom's couplings add up to: Np +0.74 meV.", "This order isn't quite stable in the model, but cooling it in UppASD finds nothing that is lower by a thousandth of its energy.", "In a classical Monte Carlo (UppASD) it orders at 0.37 K, against 2.9 K in mean field. Its couplings of over a twentieth of the strongest join the spins only into chains. The Monte Carlo's figure then rests on what little holds the order together, and on the shape of the sample that was simulated, so it isn't given as a value. Whether and where the real crystal orders would also depend on quantum fluctuations and on the anisotropy, which is left out. The Curie–Weiss temperature is +2.9 K for these classical spins.", "Magnons, by UppASD's linear spin-wave theory without anisotropy: their band is 0.98 meV wide, and some spins twist almost freely, at least in one direction, so no stiffness is given for the long waves.", "The remaining notes are on the crystal's structure and ground state.", "The magnetic order is undecided, since the lowest states are too close to rank with confidence."]}, "run_times": {"this_property": ["r²SCAN+U single point, 8 runs (18 atoms, spin-polarised): from 42 s (36 k-points) to 70 s (32 k-points) on 4 vCPUs (Intel Xeon), summing to 7.8 min.", "r²SCAN+U single point, 8 runs (36 atoms, spin-polarised): from 31 s (18 k-points) to 81 s (24 k-points) on 16 vCPUs, summing to 7.7 min.", "UppASD, classical Heisenberg Monte Carlo temperature scan with the model's ground state and spin waves (1 spin and 9 couplings per cell, supercells of some thousands of spins): 19 s on 16 vCPUs (Intel Xeon).", "Together these used 2.6 vCPU-hours."]}}